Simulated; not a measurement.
{"formula": "Sr2Ca3Au2", "space_group": "C2/m", "property": "orbital make-up of the electronic states", "method": {"name": "r²SCAN, with Löwdin's projections of the states", "program": "our DFT code", "known_error": "In our tests on 61 crystals, our DFT code and VASP agreed within 0.05 eV on a centre and 1 point on a share nine times in ten, but another choice of orbitals often changes a share by 10 to 60% of itself, and typically moves a centre by 0.1 eV, or by 0.3 for an early metal's d and 0.7 for a metal's p."}, "notes": ["Our DFT code projects the states on free atoms' orbitals, made orthogonal by Löwdin's method, and our own script averages over energy, so counts and shares are approximate.", "A shell's centre is the mean energy of the middle 80% of its filled states, over all its element's atoms, and its marks are the means around their 10% and 90% points. Its count includes its share of the bonds, so a formally empty shell has one too.", "Energies are from the Fermi level, and states are counted down to −12 eV. A shell may have gaps between its marks, so its centre is a mean and needn't be a level. Weight in a distant band can pull a mark far out, and the centre too.", "Densities of states are of both spins, and are converged to about 5%, except beside narrow peaks and in dips. Those at the Fermi level are averaged over about 0.1 eV, so beside a steep edge they take in its tail.", "The rest of the states lies in shells that aren't named, such as most elements' outer s, or in no orbital, as between the atoms. Most metals' empty p shells aren't projected on, so their neighbours' counts and shares take in part of that weight.", "The empty d shells of Sr and Ca are projected on for the shares, and not for the counts.", "The d shells of Sr and Ca are wide enough to take in part of the neighbours' states, so their weight at the Fermi level can be too high.", "These states are calculated without spin–orbit coupling, which would split Au 5d."], "values": {"filled_shells": {"Au 5d": {"electrons_per_atom": 9.9, "centre_eV": -4.8, "lower_mark_eV": -5.0, "upper_mark_eV": -4.6}}, "states_at_the_fermi_level_per_eV_per_atom": 0.77, "mean_states_per_eV_per_atom_in_ranges_from_the_fermi_level": {"−1.5 to 0 eV": 0.5, "−0.3 to 0 eV": 0.69, "0 to 0.3 eV": 0.9, "0 to 1.5 eV": 1.06}, "shares_at_the_fermi_level_percent": {"Sr 4d": 30, "Ca 3d": 30, "Au 5d": 1, "the rest": 39}, "states_at_the_fermi_level_per_eV_per_atom_of_its_element": {"Sr 4d": 0.82, "Ca 3d": 0.53, "Au 5d": 0.036}}, "structure": {"cell": {"a": 13.24, "b": 4.212, "c": 9.785, "beta": 117.09}, "sites": [["Sr", "4i", 0.3363, 0, 0.2034], ["Ca", "2a", 0, 0, 0], ["Ca", "4i", 0.1256, 0, 0.4305], ["Au", "4i", 0.3373, 0, 0.764]], "relaxed_in": "r²SCAN", "starting_structure": "a calculated one from the Alexandria database"}, "ground_state": {"method": "r²SCAN", "program": "our DFT code", "energy_above_hull_meV_per_atom": 23, "magnetic_order": "none"}, "notes_on_the_results": {"notes": ["Within 1.5 eV of the Fermi level the density of states, per eV and atom and averaged over about 0.1 eV, is highest (1.51) at +0.45 eV. Within 1.5 eV of the Fermi level it is lowest (0.35) at −0.90 eV."]}, "run_times": {"this_property": ["Our DFT code, r²SCAN single point with density of states, 2 runs (7 atoms, 9×9×9 k-mesh, 17×17×17 k-mesh for the density of states): 1.8 to 1.9 min each on 16 vCPUs (AMD EPYC).", "Of these, the runs added for the analysis of the shells (methods run: r²SCAN) used 28 vCPU-minutes.", "Of these, the runs added for the analysis of the Fermi level (methods run: r²SCAN) used 30 vCPU-minutes.", "A calculation may also rest on runs that weren't added for it."]}}